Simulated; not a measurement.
{"formula": "Cr2As3", "space_group": "C2/m", "property": "altermagnetism and spin splitting", "method": {"name": "r²SCAN", "program": "dft", "known_error": "Its classing of a given order agreed with a second analysis for all 137 antiferromagnets in our tests, so it is as sure as the calculated order and structure."}, "notes": ["These values belong to the calculated collinear order, which may well not be the real one, and another order would have others.", "The remaining notes are on the crystal's structure and ground state.", "r²SCAN puts the magnetic metals Cr, Fe and Co too low in energy beside many of their compounds, so one that has been made can seem unstable, most of all where that element is among its competing phases.", "r²SCAN can give a metal moments that are too large, or that the real one lacks, and can choose the wrong order.", "r²SCAN's large moments on Cr made several metals' volumes over 5% too large in our tests."], "structure": {"cell": {"a": 12.465, "b": 3.616, "c": 9.098, "beta": 122.69}, "sites": [["Cr", "4i", 0.1327, 0, 0.3523], ["Cr", "4i", 0.2466, 0, 0.1384], ["As", "4i", 0.1029, 0, 0.8218], ["As", "4i", 0.3741, 0, 0.4634], ["As", "4i", 0.3947, 0, 0.8641]], "relaxed_in": "r²SCAN", "starting_structure": "a guess, made by putting other elements into another crystal's structure, and relaxing or resizing it with learned potentials"}, "values": {"is_altermagnet": false, "largest_spin_moment_within_a_sphere_μB": 2.68}, "ground_state": {"method": "r²SCAN", "program": "dft", "energy_above_hull_meV_per_atom": 96, "magnetic_order": "antiferromagnetic"}, "notes_on_the_results": {"notes": ["In the calculated order, spins are opposed in all of the Cr1–Cr2 pairs at 2.96 Å and in none of the Cr2–Cr2 pairs at 3.14 Å. An element's sites are numbered as they come in the structure. The real crystal's pattern can be another.", "It isn't an altermagnet, since a translation takes one spin's atoms to the other's, which makes the two spins' bands the same at every k-point. None of the orders that were searched is one."]}}